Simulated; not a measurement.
{"formula": "ZrBr", "space_group": "R-3m", "property": "orbital make-up of the electronic states", "method": {"name": "r²SCAN+rVV10, with Löwdin's projections of the states", "program": "our DFT code", "known_error": "In our tests on 61 crystals, our DFT code and VASP agreed within 0.05 eV on a centre and 1 point on a share nine times in ten, but another choice of orbitals often changes a share by 10 to 60% of itself, and typically moves a centre by 0.1 eV, or by 0.3 for an early metal's d and 0.7 for a metal's p."}, "notes": ["Our DFT code projects the states on free atoms' orbitals, made orthogonal by Löwdin's method, and our own script averages over energy, so counts and shares are approximate.", "A shell's centre is the mean energy of the middle 80% of its filled states, over all its element's atoms, and its marks are the means around their 10% and 90% points. Its count includes its share of the bonds, so a formally empty shell has one too.", "Energies are from the Fermi level, and states are counted down to −17 eV. A shell may have gaps between its marks, so its centre is a mean and needn't be a level. Weight in a distant band can pull a mark far out, and the centre too.", "Densities of states are of both spins, and are converged to about 5%, except beside narrow peaks and in dips. Those at the Fermi level are averaged over about 0.1 eV, so beside a steep edge they take in its tail.", "The rest of the states lies in shells that aren't named, such as most elements' outer s, or in no orbital, as between the atoms. Most metals' empty p shells aren't projected on, so their neighbours' counts and shares take in part of that weight.", "These states are calculated without spin–orbit coupling, which would split Br 4p."], "caution": "The crystal's structure or ground state is in some doubt; see the notes after the results.", "structure": {"cell": {"a": 3.516, "c": 28.12}, "sites": [["Zr", "6c", 0, 0, 0.2082], ["Br", "6c", 0, 0, 0.3915]], "relaxed_in": "r²SCAN+rVV10", "starting_structure": "a calculated one from the Materials Project"}, "values": {"filled_shells": {"Zr 4d": {"electrons_per_atom": 2.9, "centre_eV": -2.42, "lower_mark_eV": -5.9, "upper_mark_eV": -1.2}, "Br 4p": {"electrons_per_atom": 5.3, "centre_eV": -5.75, "lower_mark_eV": -7.1, "upper_mark_eV": -4.1}}, "states_at_the_fermi_level_per_eV_per_atom": null, "mean_states_per_eV_per_atom_in_ranges_from_the_fermi_level": {"−1.5 to 0 eV": 0.3, "−0.3 to 0 eV": 0.058, "0 to 0.3 eV": 0.64, "0 to 1.5 eV": 0.97}, "shares_at_the_fermi_level_percent": {"Zr 4d": 95, "Br 4p": 2, "the rest": 3}, "states_at_the_fermi_level_per_eV_per_atom_of_its_element": null}, "ground_state": {"method": "r²SCAN+rVV10", "program": "our DFT code", "energy_above_hull_meV_per_atom": 0, "magnetic_order": "none"}, "notes_on_the_results": {"notes": ["No value is given for the states at the Fermi level, since the states vary too steeply with energy there for an average to describe them.", "Within 1.5 eV of the Fermi level the density of states, per eV and atom and averaged over about 0.1 eV, is highest (2.14) at +0.65 eV. It stays above half of that from +0.48 to +0.88 eV. Within 1.5 eV of the Fermi level it is lowest (0.065) at −0.20 eV.", "The remaining notes are on the crystal's structure and ground state.", "The crystal's relaxation began in space group C2/m with 4 atoms in the primitive cell, and ended within 0.03 Å of the higher symmetry of space group R-3m.", "The ground state's bands, in r²SCAN+rVV10, touch or overlap only slightly, and that functional can close a real gap."]}, "run_times": {"this_property": ["Our DFT code, r²SCAN+rVV10 single point with density of states (4 atoms, 12×12×12 k-mesh, 22×22×22 k-mesh for the density of states): 46 s on 16 vCPUs (AMD EPYC)."]}}